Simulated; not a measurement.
{"formula": "Bi3B5O12", "space_group": "Pnma", "property": "point defect", "of": {"defect": "O vacancy", "site": ["O", "4c", 0.3399, 0.25, 0.1476]}, "method": {"name": "HSE06 supercell at one k-point, with the atoms held where r²SCAN+rVV10 left them after a search in PBEsol, and corrected for its size", "program": "VASP 6.6.1, with our DFT code for the band gap and the permittivities, and pydefect 0.10.1 for the correction", "known_error": "Seven anion vacancies' levels were 0.5 eV from measured ones on average."}, "notes": ["The remaining notes are on the crystal's structure and ground state.", "Without spin–orbit coupling, a wide gap in r²SCAN+rVV10 of an oxide of Bi is typically within about 10% of the measured edge of absorption.", "With spin–orbit coupling a gap in r²SCAN+rVV10 is usually too narrow, so it needn't be nearer the real one than the gap without."], "caution": "Some of these results are doubtful; see the notes after them.", "values": {"host_band_gap_eV": 4.7, "stable_charges": [2, 0, -1, -2], "transition_levels": [{"charges": "+2/0", "above_valence_band_eV": 2.51, "below_conduction_band_eV": 2.19}, {"charges": "0/-1", "above_valence_band_eV": 3.9, "below_conduction_band_eV": 0.79}, {"charges": "-1/-2", "above_valence_band_eV": 3.92, "below_conduction_band_eV": 0.78}]}, "structure": {"cell": {"a": 6.524, "b": 7.714, "c": 18.446}, "sites": [["Bi", "4c", 0.0374, 0.25, 0.1857], ["Bi", "8d", 0.0136, 0.5149, 0.5968], ["B", "4c", 0.2043, 0.25, 0.9888], ["B", "4c", 0.3315, 0.25, 0.4812], ["B", "4c", 0.4352, 0.25, 0.6109], ["B", "8d", 0.1285, 0.5954, 0.2313], ["O", "4c", 0.0291, 0.25, 0.0405], ["O", "4c", 0.1378, 0.25, 0.9141], ["O", "4c", 0.1849, 0.25, 0.4265], ["O", "4c", 0.276, 0.25, 0.5532], ["O", "4c", 0.3399, 0.25, 0.1476], ["O", "4c", 0.3789, 0.25, 0.7692], ["O", "8d", 0.1126, 0.5932, 0.1569], ["O", "8d", 0.1488, 0.057, 0.2666], ["O", "8d", 0.1739, 0.5914, 0.5011]], "relaxed_in": "r²SCAN+rVV10", "starting_structure": "a calculated one from the Materials Project"}, "ground_state": {"method": "r²SCAN+rVV10", "program": "our DFT code", "energy_above_hull_meV_per_atom": 16, "magnetic_order": "none"}, "notes_on_the_results": {"notes": ["Charges from +2 to −2 were calculated, in a supercell of 160 atoms whose images lie 10.1 Å apart. There, at one mean-value k-point, away from Γ, VASP relaxed 15 defect structures with PBEsol, and then, with r²SCAN+rVV10, the best at each charge that the defect held. A relaxation stops, often at its first step in the second functional, once it is predicted to gain under 4 meV more in the first or 8 meV in the second, and that gain is counted. One that runs out of steps may have up to 50 meV left. The size correction (after Kumagai and Oba) uses a static permittivity of 9.3 to 16.3 by axis. Of two sites it is on the one that is lowest at a charge of +2, by 5.67 eV in PBEsol. Its other charges were started only there, and on another site its levels may differ. Of the nine sites that O has, only three were calculated.", "VASP then ran HSE06 on five of the defect's structures and on the perfect cell, with the atoms held. Those are the states that were stable in r²SCAN or might become so, and the hybrid hasn't tested any other charge. The valence-band top is the perfect cell's highest level, moved by r²SCAN's step from its k-point to the true top, and the gap of 4.7 eV is HSE06's by our DFT code. These values leave out spin–orbit coupling, which narrows the ground state's gap by 0.42 eV.", "As the Fermi level rises through the gap, the defect's charge goes from +2 to 0, then −1, then −2. (+2/0) lies 2.51 eV above the valence-band top and 2.19 eV below the conduction-band bottom. It takes more than one electron at once (negative U), and there the charge +1 lies 0.37 eV higher. (0/−1) lies 3.90 eV above the valence-band top and 0.79 eV below the conduction-band bottom. (−1/−2) lies 3.92 eV above the valence-band top and 0.78 eV below the conduction-band bottom.", "Counting from the valence-band top, the study from r²SCAN+rVV10's energies, in the same gap, has (+2/0) at 2.47 eV; (0/−1) at 3.86 eV; (−1/−2) at 3.93 eV.", "At a charge of +2, its 3 nearest Bi (at first 2.09 to 2.25 Å away) move by 0.2 to 0.8 Å outwards. At a charge of 0, its 3 nearest Bi (at first 2.09 to 2.25 Å away) move by up to 0.4 Å inwards. At a charge of −1, with one unpaired electron and 73% of the atoms' spin on three Bi, its 3 nearest Bi (at first 2.09 to 2.25 Å away) move by 0.1 to 0.6 Å inwards. At a charge of −2, its 3 nearest Bi (at first 2.09 to 2.25 Å away) move by 0.1 to 0.7 Å inwards.", "It didn't settle on every site, so a lower one may have been missed.", "The charge −1 is stable by only 0.01 eV, which is within this method's error, so it may not be stable at all. In the study in r²SCAN, the last electron at a charge of −2 is bound hardly more deeply, if at all, than one that traps itself in the perfect crystal, which gains 0.66 eV with its self-interaction avoided. So it may belong or pass to the host, and that charge may not be stable. In such a compound of Bi, HSE06's gap may be too wide as well as too narrow, and the levels' depths err with it.", "The remaining notes are on the crystal's structure and ground state.", "The ground state's band edges weren't searched for again with spin–orbit coupling, so its gap with that may be too wide."]}, "run_times": {"this_property": ["Our DFT code, r²SCAN single point, 2 runs (80 atoms): 17 s (12 k-points) and 36 s (48 k-points) on 16 vCPUs (AMD EPYC).", "Our DFT code, r²SCAN single point with band energies, 3 runs (80 atoms, 12 k-points): from 23 s (bands at 7 k-points) to 51 s (bands at 22 k-points) on 16 vCPUs, summing to 1.7 min.", "Our DFT code, HSE06 single point with band energies (80 atoms, 9 k-points, bands at 5 k-points): 8.7 min on 32 vCPUs (AMD EPYC).", "Our DFT code, r²SCAN single point with band energies (80 atoms, 30 k-points, bands at 4 k-points): 28 s on 16 vCPUs (Intel Xeon Platinum 8375C).", "Our DFT code, r²SCAN DFPT Γ-point phonons, permittivity and Born charges with their ground state (80 atoms, 12 k-points, further k-points of its own for the field's response): 4.8 min on 16 vCPUs (AMD EPYC).", "pydefect, finite-size charge corrections, 19 runs: 2 to 5 s each on 4 vCPUs, summing to 62 s.", "Its runs, timed or not, include those on the perfect crystal, and the semilocal search for the defect's structures."]}}